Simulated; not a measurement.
{"formula": "SrGaS3", "space_group": "P-1", "property": "lattice thermal conductivity", "of": {"temperature_K": 300}, "method": {"name": "the phonons' Boltzmann equation with three-phonon, four-phonon and isotope scattering, and wave-like tunnelling between branches, on forces from r²SCAN", "program": "The DFT code, phono3py 4.13 and FourPhonon 1.3, with our own scripts for the force constants", "known_error": "In our test of r²SCAN near 300 K on 44 crystals that are bonded in three dimensions, it lay typically 13% above single crystals' measured values and 50% above polycrystals', and one in ten was off by a factor of 2."}, "notes": ["The crystal is taken as perfectly ordered, and any mixing of its elements on one kind of site, as in a solid solution, would usually lower the conductivity, and greatly if their masses differ widely.", "The conductivity is a mean over directions, for the perfect lattice as it is at 0 K, whether or not that survives to this temperature.", "The force constants were fitted to the forces in 142 randomly displaced supercells, with Born charges found by perturbation theory with r²SCAN.", "The strongest bonds set the cubic forces' share, which says little of a loosely held atom.", "The carriers' medians are weighted by the heat that each mode carries, and that of the free path needn't be the product of the other two. These medians follow whichever modes still carry the heat, so more scattering can raise them.", "Branches are counted from the lowest at each wavevector.", "The phonons' mesh has 1,053 wavevectors, and a listed mode's share of the heat is that of all its equivalent wavevectors together. The modes nearest Γ also stand for the longer waves that the mesh misses, so their shares, and those of the lowest frequencies, depend on the mesh.", "Tunnelling between branches is in the conductivity, and is left out of the shares of the heat and of the medians.", "An element's sites are numbered in the order in which the structure lists them.", "Wavevectors q are in the reciprocal axes of the conventional cell.", "The remaining notes are on the crystal's structure and ground state.", "The gap in r²SCAN is typically 20 to 30% too narrow, by our tests."], "values": {"conductivity_W_per_m_K": 2.0, "conductivity_by_axis_W_per_m_K": {"a": 1.6, "b": 2.1, "c": 2.2}, "principal_conductivities_W_per_m_K": [1.4, 2.1, 2.4], "isotopically_pure_conductivity_W_per_m_K": 2.0, "conductivity_in_100_nm_grains_W_per_m_K": 1.4, "conductivity_by_axis_within_one_100_nm_grain_W_per_m_K": {"a": 1.1, "b": 1.6, "c": 1.6}, "frequency_below_which_heat_is_carried_in_100_nm_grains_cm-1": {"50%": 46, "90%": 130}, "percent_of_heat_by_the_lowest_three_branches_in_100_nm_grains": 68, "lattice_thermal_diffusivity_mm2_per_s": 1.3, "isochoric_heat_capacity_MJ_per_m3_K": 1.57, "heat_carriers": {"median_free_path_nm": 28, "median_speed_km_per_s": 2.2, "median_lifetime_ps": 10, "percent_of_heat_capacity_that_carries_half_the_heat": 0.7}, "frequency_below_which_heat_is_carried_cm-1": {"50%": 36, "90%": 108}, "percent_of_heat_by_frequency_cm-1": {"0 to 20": 20, "20 to 40": 35, "40 to 60": 19, "60 to 80": 7, "80 to 100": 6, "100 to 120": 4, "120 to 140": 2, "140 to 160": 1, "160 to 180": 1, "over 180": 5}, "percent_of_heat_by_branch": {"1": 27, "2": 27, "3": 24, "4": 3, "5": 3, "6": 2, "7 to 30": 15}, "modes_that_carry_the_most_heat": [{"branch": 3, "at": "q = (0, 0, 1/9)", "equivalent_wavevectors": 2, "frequency_cm-1": 24, "speed_km_per_s": 4.5, "lifetime_ps": 52, "percent_of_heat": 3.2}, {"branch": 1, "at": "q = (0, 0, 1/9)", "equivalent_wavevectors": 2, "frequency_cm-1": 12, "speed_km_per_s": 3.1, "lifetime_ps": 95, "percent_of_heat": 2.9}, {"branch": 3, "at": "q = (0, 1/9, 0)", "equivalent_wavevectors": 2, "frequency_cm-1": 23, "speed_km_per_s": 4.5, "lifetime_ps": 37, "percent_of_heat": 2.4}, {"branch": 3, "at": "q = (1/13, 0, 0)", "equivalent_wavevectors": 2, "frequency_cm-1": 23, "speed_km_per_s": 4.2, "lifetime_ps": 31, "percent_of_heat": 2.0}, {"branch": 1, "at": "q = (1/13, 0, 0)", "equivalent_wavevectors": 2, "frequency_cm-1": 12, "speed_km_per_s": 2.2, "lifetime_ps": 100, "percent_of_heat": 1.8}, {"branch": 2, "at": "q = (0, 0, 1/9)", "equivalent_wavevectors": 2, "frequency_cm-1": 14, "speed_km_per_s": 2.6, "lifetime_ps": 81, "percent_of_heat": 1.7}, {"branch": 2, "at": "q = (1/13, −1/9, 0)", "equivalent_wavevectors": 2, "frequency_cm-1": 16, "speed_km_per_s": 2.9, "lifetime_ps": 62, "percent_of_heat": 1.4}, {"branch": 2, "at": "q = (0, 1/9, 0)", "equivalent_wavevectors": 2, "frequency_cm-1": 15, "speed_km_per_s": 2.8, "lifetime_ps": 56, "percent_of_heat": 1.4}], "heat_capacity_weighted_anharmonic_linewidth_percent_of_frequency": 3.0, "cubic_forces_at_classical_thermal_displacements_percent_of_harmonic": 19, "four_phonon_percent_of_heat_carrying_phonons_scattering": 8, "tunnelling_percent_of_conductivity": 9}, "structure": {"cell": {"a": 4.59, "b": 7.247, "c": 7.345, "alpha": 81.73, "beta": 84.58, "gamma": 85.36}, "sites": [["Sr", "2i", 0.2412, 0.3371, 0.3013], ["Ga", "2i", 0.0532, 0.1333, 0.8158], ["S", "2i", 0.1812, 0.9199, 0.4417], ["S", "2i", 0.2345, 0.8357, 0.9166], ["S", "2i", 0.288, 0.386, 0.7034]], "relaxed_in": "r²SCAN", "starting_structure": "a calculated one from the Alexandria database"}, "ground_state": {"method": "r²SCAN", "program": "dft", "energy_above_hull_meV_per_atom": 81, "magnetic_order": "none"}, "notes_on_the_results": {"notes": ["The direction of the lowest principal value lies 26° from a.", "The conductivity would be 8% higher without four-phonon scattering, and unchanged in the relaxation-time approximation.", "Our own correction for the longest sound waves, which phono3py's mesh samples poorly, gives 13% of the conductivity.", "The grains' walls are taken to scatter every phonon. The conductivity in grains includes 0.17 W/(m K) of tunnelling, which was calculated again with the walls' scattering added to the modes' widths. The values by axis within one grain include tunnelling.", "Tunnelling isn't calculated again for the mean values without four-phonon scattering and with one isotope of each element, but is held at 0.17 W/(m K).", "By the fitted force constants, the lowest optical mode at Γ is 71 cm⁻¹, with 80% of its kinetic energy on Sr and 14% on S (11% on S3); and the lowest mode of the waves that double the cell, at q = (0, 1/2, 1/2), is 31 cm⁻¹, with 48% of its kinetic energy on Sr, 37% on S (26% on S3 and 11% on S2) and 15% on Ga. Under 40 cm⁻¹ the fit can be off by tens of cm⁻¹, and can hide a weak instability. A mode can be low because its atoms are heavy, so these shares needn't show which atom is held most loosely.", "A separate calculation of its harmonic spectrum, by frozen waves, found no imaginary mode at its own wavevectors."]}, "run_times": {"this_property": ["Drawing of randomly displaced supercells: 1 s on 4 vCPUs (Intel Xeon).", "r²SCAN single point, 104 runs: from 4 s (40 atoms, 2×2×2 k-mesh) to 32 s (50 atoms, 12 k-points) on 16 vCPUs, summing to 19 min.", "r²SCAN single point, 42 runs: from 16 s (30 atoms, 2×2×2 k-mesh) to 48 s (30 atoms, 12 k-points) on 4 vCPUs (Intel Xeon), summing to 18 min.", "r²SCAN DFPT permittivity and Born charges with their ground state (10 atoms, 45 k-points, further k-points of its own for the field's response): 17 s on 16 vCPUs (AMD EPYC).", "phono3py and FourPhonon, phonon Boltzmann transport with three-phonon scattering and randomly sampled four-phonon processes, after a fit of force constants to given forces (10 atoms, 1,053 three-phonon q-points): 6.3 min on 16 vCPUs (Intel Xeon).", "Together these used 8.1 vCPU-hours."]}}